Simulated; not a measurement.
{"formula": "La6Co2Rh", "space_group": "P-31m", "property": "electric field gradients and quadrupole couplings", "method": {"name": "r²SCAN+rVV10", "program": "dft", "known_error": "In our tests on 74 crystals, 83 quadrupole couplings of various elements lay typically 10% from the measured ones, and within 25% four times in five, though small ones can be far off."}, "notes": ["The gradients are for atoms at rest. Vzz is the tensor's principal value of largest size. A coupling is the size of eQVzz/h, for the isotope's tabulated quadrupole moment Q (Stone, IAEA, INDC(NDS)-0833, 2021).", "The remaining notes are on the crystal's structure and ground state.", "r²SCAN puts the magnetic metals Cr, Fe and Co too low in energy beside many of their compounds, so one that has been made can seem unstable, most of all where that element is among its competing phases."], "caution": "Some of these results are doubtful; see the notes after them.", "values": {"sites": {"La": {"Vzz_1e21_V_per_m2": 2.89, "asymmetry": 0.41, "isotope": "139La", "quadrupole_coupling_size_MHz": 14.4, "highest_NQR_line_MHz": 3.04}, "Co": {"Vzz_1e21_V_per_m2": -0.02}, "Rh": {"Vzz_1e21_V_per_m2": -1.97, "asymmetry": 0.0}}}, "structure": {"cell": {"a": 7.055, "c": 6.531}, "sites": [["La", "6k", 0.3434, 0, 0.2271], ["Co", "2c", "1/3", "2/3", 0], ["Rh", "1a", 0, 0, 0]], "relaxed_in": "r²SCAN+rVV10", "starting_structure": "a calculated one from the Alexandria database"}, "ground_state": {"method": "r²SCAN+rVV10", "program": "dft", "energy_above_hull_meV_per_atom": 117, "magnetic_order": "none"}, "notes_on_the_results": {"notes": ["At Co, a coarser mesh of k-points changes the gradient by 171%.", "By Löwdin's projections, Co's d orbitals hold 8.03 electrons, and dxy + dx²−y² − (dxz + dyz)/2 − dz² is −0.01, with z along the axis of Vzz. These counts move charge from anions to cations, so they compare only between sites with like neighbours, and to about 0.03 electron. A positive imbalance makes Vzz more positive, but uneven p orbitals, which aren't counted, often outweigh it.", "At La and Rh, a coarser mesh of k-points may change the gradient by up to a quarter, or by 0.04 × 10²¹ V/m² where it is small.", "At Co the asymmetry comes out as 0.00, with Vzz along c, and 59Co's coupling and highest NQR line as 0.215 and 0.046 MHz. Only Vzz is given as a value, and it shows only that the gradient is near zero, since in a metal so small a one may be mostly the k-mesh's noise."]}, "run_times": {"this_property": ["r²SCAN+rVV10 single point with electric field gradients, 2 runs (9 atoms): 16 s (768 k-points) and 26 s (1,872 k-points) on 16 vCPUs (AMD EPYC).", "r²SCAN+rVV10 single point (9 atoms, 392 k-points): 16 s on 16 vCPUs (AMD EPYC).", "Together these used 15 vCPU-minutes."]}}